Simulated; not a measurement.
{"formula": "TlHgAuS2", "space_group": "P2/c", "property": "orbital make-up of the electronic states", "method": {"name": "r²SCAN+rVV10, with Löwdin's projections of the states", "program": "our DFT code", "known_error": "In our tests on 61 crystals, our DFT code and VASP agreed within 0.05 eV on a centre and 1 point on a share nine times in ten, but another choice of orbitals often changes a share by 10 to 60% of itself, and typically moves a centre by 0.1 eV, or by 0.3 for an early metal's d and 0.7 for a metal's p."}, "notes": ["Our DFT code projects the states on free atoms' orbitals, made orthogonal by Löwdin's method, and our own script averages over energy, so counts and shares are approximate.", "A shell's centre is the mean energy of the middle 80% of its filled states, over all its element's atoms, and its marks are the means around their 10% and 90% points. Its count includes its share of the bonds, so a formally empty shell has one too.", "Energies are from the valence-band top, and states are counted down to −12 eV, or −17 for Tl 6s, Tl 6p, Hg 5d and S 3p. A shell may have gaps between its marks, so its centre is a mean and needn't be a level. Weight in a distant band can pull a mark far out, and the centre too.", "The shares of the highest filled and the lowest empty state are means over any states that are degenerate with them. Those within 0.3 eV can differ, since a flatter band nearby can outweigh that state.", "The rest of the states lies in shells that aren't named, such as most elements' outer s, or in no orbital, as between the atoms. Most metals' empty p shells aren't projected on, so their neighbours' counts and shares take in part of that weight.", "These states are calculated without spin–orbit coupling, which would split Au 5d, Hg 5d and Tl 6p.", "The remaining notes are on the crystal's structure and ground state.", "Without spin–orbit coupling, a narrow gap in r²SCAN+rVV10 of a compound of Sb, Te, Hg or Tl can be too wide as well as too narrow.", "With spin–orbit coupling a gap in r²SCAN+rVV10 is usually too narrow, so it needn't be nearer the real one than the gap without."], "caution": "The crystal's structure or ground state is in some doubt; see the notes after the results.", "values": {"filled_shells": {"Tl 6s": {"electrons_per_atom": 1.9, "centre_eV": -4.93, "lower_mark_eV": -7.1, "upper_mark_eV": -1.6}, "Tl 6p": {"electrons_per_atom": 1.0, "centre_eV": null, "lower_mark_eV": null, "upper_mark_eV": -1.6}, "Hg 5d": {"electrons_per_atom": 9.9, "centre_eV": -7.03, "lower_mark_eV": -7.5, "upper_mark_eV": -5.4}, "Au 5d": {"electrons_per_atom": 9.5, "centre_eV": -3.97, "lower_mark_eV": -5.7, "upper_mark_eV": -2.3}, "S 3p": {"electrons_per_atom": 4.8, "centre_eV": -3.19, "lower_mark_eV": -6.7, "upper_mark_eV": -1.0}}, "shares_within_0.3_eV_of_the_valence_band_top_percent": {"S 3p": 65, "Tl 6s": 11, "Au 5d": 10, "Hg 5d": 5, "Tl 6p": 4, "the rest": 6}, "shares_within_0.3_eV_of_the_conduction_band_bottom_percent": {"Tl 6p": 78, "S 3p": 5, "Au 5d": 1, "Hg 5d": 1, "the rest": 15}, "shares_of_the_highest_filled_state_percent": {"S 3p": 55, "Tl 6s": 15, "Au 5d": 9, "Hg 5d": 5, "Tl 6p": 5, "the rest": 11}, "shares_of_the_lowest_empty_state_percent": {"Tl 6p": 84, "S 3p": 1, "Hg 5d": 1, "the rest": 14}}, "structure": {"cell": {"a": 6.13, "b": 5.783, "c": 7.38, "beta": 106.09}, "sites": [["Tl", "2e", 0, 0.3345, 0.25], ["Hg", "2f", 0.5, 0.9605, 0.25], ["Au", "2b", 0.5, 0.5, 0], ["S", "4g", 0.2491, 0.1921, 0.954]], "relaxed_in": "r²SCAN+rVV10", "starting_structure": "a calculated one from the Alexandria database"}, "ground_state": {"method": "r²SCAN+rVV10", "program": "our DFT code", "energy_above_hull_meV_per_atom": 63, "magnetic_order": "none"}, "notes_on_the_results": {"notes": ["Part of Tl 6p lies far down, among the s bands, which pull its lower mark down to −13.5 eV, and can pull its centre too, which comes out at −4.87 eV, so neither is given as a value.", "The remaining notes are on the crystal's structure and ground state.", "The crystal's relaxation moved far from the starting structure."]}, "run_times": {"this_property": ["Our DFT code, r²SCAN+rVV10 single point with density of states (10 atoms, 100 k-points, 800-point k-mesh for the density of states): 50 s on 16 vCPUs (Intel Xeon)."]}}